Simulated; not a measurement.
{"formula": "Na2S2O7", "space_group": "P-1", "property": "Seebeck coefficient against doping and temperature", "of": {"carriers": "holes"}, "method": {"name": "Boltzmann equation at a constant relaxation time, on HSE06's bands with spin–orbit coupling, as our own script fitted them to its levels and r²SCAN's", "program": "The DFT code and BoltzTraP2 26.3.1", "known_error": "In our only tests with gaps over 1 eV in r²SCAN, on three oxides and TiCoSb, whose gaps reach 2.2 eV, it fell short of all 14 measured coefficients, typically by a third."}, "notes": ["BoltzTraP2 interpolated the bands from 169 k-points that symmetry leaves distinct, and misses further points near the edges by about 1 meV.", "Each mass is that of one parabolic band with as many holes and the same conductivity or Seebeck coefficient.", "The values without an axis are for grains of all orientations side by side. In so low a symmetry the axes are the conductivity's principal ones, which are found anew at each doping and temperature.", "While one sign of carrier conducts, the coefficient depends on how the relaxation time changes with energy, and not on its length. The second set of values has scattering in proportion to the density of states, which in doped crystals missed measurements by more, nearly always falling short, and sometimes had the wrong sign.", "Doping only moves the Fermi level in the static crystal's bands, which is crude at 10²¹ per cm³. Phonon drag and polarons are left out, and whether the crystal can be so doped or so heated isn't calculated.", "The remaining notes are on the crystal's structure and ground state.", "The gap in r²SCAN is typically 20 to 30% too narrow, by our tests."], "caution": "Some of these results are doubtful; see the notes after them.", "values": {"net_doping_per_cm3": [1e+18, 1e+19, 1e+20, 1e+21], "seebeck_coefficient_microvolt_per_K": {"300 K": [721, 522, 324, 130], "600 K": [776, 577, 379, 179], "900 K": [806, 607, 409, 209]}, "seebeck_coefficient_with_scattering_by_density_of_states_microvolt_per_K": {"300 K": [669, 471, 274, 86], "600 K": [741, 543, 344, 147], "900 K": [780, 581, 383, 184]}, "seebeck_coefficient_by_axis_microvolt_per_K": {"best conducting": {"300 K": [716, 518, 320, 127], "600 K": [770, 571, 373, 173], "900 K": [800, 601, 403, 202]}, "second": {"300 K": [730, 532, 334, 142], "600 K": [786, 588, 390, 190], "900 K": [813, 615, 416, 216]}, "third": {"300 K": [717, 519, 321, 124], "600 K": [771, 573, 374, 175], "900 K": [806, 607, 409, 210]}}, "conductivity_over_relaxation_time_1e18_per_ohm_m_s": {"300 K": [0.003, 0.03, 0.3, 2.5], "600 K": [0.0017, 0.017, 0.17, 1.5], "900 K": [0.0011, 0.011, 0.11, 0.97]}, "conductivity_over_relaxation_time_by_axis_1e18_per_ohm_m_s": {"best conducting": {"300 K": [0.0041, 0.041, 0.4, 3.3], "600 K": [0.0022, 0.022, 0.21, 1.9], "900 K": [0.0014, 0.014, 0.13, 1.2]}, "second": {"300 K": [0.0027, 0.027, 0.26, 2.3], "600 K": [0.0016, 0.016, 0.16, 1.4], "900 K": [0.0011, 0.011, 0.11, 0.98]}, "third": {"300 K": [0.0024, 0.024, 0.23, 1.9], "600 K": [0.0013, 0.013, 0.12, 1.1], "900 K": [0.00081, 0.0081, 0.08, 0.72]}}, "fermi_level_below_the_valence_band_top_eV": {"300 K": [-0.16, -0.1, -0.04, 0.03], "600 K": [-0.38, -0.26, -0.14, -0.02], "900 K": [-0.62, -0.45, -0.27, -0.08]}, "conductivity_mass_in_electron_masses": {"300 K": [9.3, 9.3, 9.4, 11], "600 K": [17, 17, 17, 19], "900 K": [26, 26, 26, 29]}, "seebeck_mass_in_electron_masses": {"300 K": [5.8, 5.8, 5.7, 5.0], "600 K": [4.4, 4.4, 4.4, 4.0], "900 K": [3.7, 3.7, 3.7, 3.5]}, "highest_power_factor_over_relaxation_time_1e10_W_per_m_K2_s": {"300 K": 4.9, "600 K": 4.7, "900 K": 4.2}, "doping_at_that_power_factor_per_cm3": {"300 K": 5e+20, "600 K": 8e+20, "900 K": 1e+21}, "seebeck_coefficient_at_that_power_factor_microvolt_per_K": {"300 K": 185, "600 K": 199, "900 K": 209}, "gap_of_these_bands_eV": 7.39}, "structure": {"cell": {"a": 6.751, "b": 6.818, "c": 6.861, "alpha": 83.57, "beta": 62.97, "gamma": 83.66}, "sites": [["Na", "2i", 0.1184, 0.1655, 0.255], ["Na", "2i", 0.2712, 0.3616, 0.6749], ["S", "2i", 0.2336, 0.6596, 0.2501], ["S", "2i", 0.3581, 0.8587, 0.8134], ["O", "2i", 0.0845, 0.8291, 0.35], ["O", "2i", 0.1161, 0.5101, 0.2172], ["O", "2i", 0.2061, 0.74, 0.7912], ["O", "2i", 0.2645, 0.0526, 0.8917], ["O", "2i", 0.3777, 0.5842, 0.3492], ["O", "2i", 0.4159, 0.739, 0.0096], ["O", "2i", 0.4183, 0.1437, 0.3639]], "relaxed_in": "r²SCAN", "starting_structure": "a measured one from the Crystallography Open Database"}, "ground_state": {"method": "r²SCAN", "program": "dft", "energy_above_hull_meV_per_atom": 0, "magnetic_order": "none"}, "notes_on_the_results": {"notes": ["The holes are so heavy that they may hop rather than move in bands, which the calculation assumes.", "The bands are r²SCAN's, corrected by a fit to HSE06's own levels at 44 k-points. Near the edges the fit misses a point that is left out of it by about 1 meV, on average.", "The bands have a gap of 7.39 eV, against a gap of 6.16 eV in r²SCAN with spin–orbit coupling.", "Within 0.3 eV of their top, the valence bands have maxima at the zone-boundary point k = (0.5, 0.5, 0) (one valley) and at the zone-boundary point k = (0, 0, 0.5) (one valley, 0.30 eV lower). Here k is in the reciprocal axes of the conventional cell. Valleys with a barrier of under 15 meV between them count as one.", "The highest power factor is sought among the dopings of 10¹⁷ to 10²¹ per cm³ that give the coefficient the carriers' own sign, and leave the Fermi level within 0.5 eV of the gap. At 900 K it is still rising at one of those limits."]}, "run_times": {"this_property": ["r²SCAN+SOC single point with band energies, 5 runs (22 atoms, 36 k-points): from 15 s (bands at 7 k-points) to 45 s (bands at 103 k-points) on 16 vCPUs, summing to 2.1 min.", "Gaussian-process model of a hybrid's correction to the bands, 3 runs: 1 to 3 s each on 4 vCPUs (Intel Xeon), summing to 5 s.", "HSE06+SOC single point with band energies, 4 runs (22 atoms, 3×3×3 k-mesh, light settings): from 44 s (bands at 6 k-points) to 60 s (bands at 9 k-points) on 32 vCPUs (AMD EPYC), summing to 3.5 min.", "BoltzTraP2, band interpolation and Boltzmann transport (22 atoms, 11 bands, 169 irreducible k-points): 7 s on 4 vCPUs (Intel Xeon).", "BoltzTraP2, band interpolation and search for valleys (22 atoms, 11 bands, 169 irreducible k-points): 3 s on 4 vCPUs (Intel Xeon).", "Together these used 2.4 vCPU-hours."]}}